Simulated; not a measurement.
{"formula": "Ba3Lu2WO9", "space_group": "P-3m1", "property": "spin–orbit splittings at the band edges", "method": {"name": "r²SCAN with spin–orbit coupling", "program": "dft", "known_error": "In our tests on 11 semiconductors with no atom heavier than tellurium, r²SCAN's split-off energies were typically 5% under the measured ones (in Carrier and Wei, arXiv:cond-mat/0403409), while its gaps are usually too narrow, and its spin splittings have had only one test against measurement (Sakano et al., arXiv:1205.3005)."}, "notes": ["The bands, and so the gap, were made self-consistent with spin–orbit coupling, with no atom moved.", "The crystal has an inversion, which with time reversal keeps every level twofold, so no band's spins are split.", "r²SCAN puts lutetium's filled 4f level too high, so it may form the valence top here or mix into it, where a real crystal's doesn't.", "The remaining notes are on the crystal's structure and ground state.", "The gap in r²SCAN is typically 20 to 30% too narrow, by our tests.", "With spin–orbit coupling a gap in r²SCAN is usually too narrow, so it needn't be nearer the real one than the gap without."], "structure": {"cell": {"a": 5.965, "c": 7.3}, "sites": [["Ba", "1a", 0, 0, 0], ["Ba", "2d", "1/3", "2/3", 0.3176], ["Lu", "2d", "1/3", "2/3", 0.8326], ["W", "1b", 0, 0, 0.5], ["O", "3e", 0.5, 0, 0], ["O", "6i", 0.1533, 0.8467, 0.6509]], "relaxed_in": "r²SCAN", "starting_structure": "a guess, made by putting other elements into another crystal's structure, and relaxing or resizing it with learned potentials"}, "values": {"r²SCAN_gap_without_the_coupling_eV": 2.64, "r²SCAN_gap_with_the_coupling_eV": 2.37, "valence_top_at": "Γ", "conduction_bottom_at": "Γ", "valence_spin_splitting_meV": 0, "valence_spin_splitting_coefficient_α_eV_Å": 0, "conduction_split_off_energy_eV": 0.38, "conduction_spin_splitting_meV": 0, "conduction_spin_splitting_coefficient_α_eV_Å": 0}, "ground_state": {"method": "r²SCAN", "program": "dft", "energy_above_hull_meV_per_atom": 0, "magnetic_order": "none"}, "notes_on_the_results": {"notes": ["Without the coupling, the conduction edge at Γ has three levels within 157 meV. With it, the second pair of levels there lies 136 meV higher than the first, and the third 465 meV higher. That fits one threefold level which the crystal field has split, with a split-off energy of 378 meV, though the levels' orbitals weren't examined.", "Without the coupling, the valence edge isn't a threefold level that lies clear of the other bands, so it gets no split-off energy."]}, "run_times": {"this_property": ["r²SCAN+SOC single point with band energies (15 atoms, 4×4×4 k-mesh, with a search for the band edges over many further k-points): 20 s on 16 vCPUs (Intel Xeon)."]}}